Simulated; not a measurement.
{"material": "amorphous Hf₀.₅Nb₀.₅O₁.₆₄N₀.₄₁ on GaN", "family": "amorphous insulators on GaN and silicon carbide", "design": {"channel": "GaN", "host": "Nb", "guest": "Hf", "share": 0.5, "nitrogen": 0.2}, "what": "one cell of amorphous Hf₀.₅Nb₀.₅O₁.₆₄N₀.₄₁", "formula": "Hf17Nb17N15O54", "method": "Quenched from the melt with the learned potential PET-MAD, which also gave the vibrations, and relaxed with its cell in r²SCAN (our DFT code). The gap with vibrations is from one snapshot, so its difference from the gap at rest is noisy. A gap is at Γ. It passes over one filled level for every 20 anions, and up to as many empty ones that are spread over fewer than ten atoms. The optical permittivity is from r²SCAN in VASP.", "check_against_measurements": {"summary": "Barriers for holes were compared with 18 photoemission values from three groups, mostly of simple oxides on GaN. A change of insulator within one group's values was 0.63 eV off, against 1.03 eV for predicting no change, but among the metal oxides alone it was hardly better than predicting no change. Barriers for electrons failed the same check (1.6 eV off, no better than no change), and oxynitrides, the interface's own dipole and the other properties are unchecked.", "properties": {"barrier for holes": {"bar": "missed, with an error in a change of 0.63 eV, where 0.5 was allowed and predicting no change gives 1.03", "least_change_taken_as_resolved": "0.65 eV"}}, "failed": {"barrier for electrons": "an error in a change of 1.63 eV, against a bar of 0.50 and 1.60 for predicting no change"}}, "known_limit": "Against 12 measured cases on GaN and SiC, ten of this method's conduction edges were within about 0.8 eV, as often high as low. MgO's was about 3 eV too low, and that of an oxide of Al and Ti 1.5 eV too high. So a change in the barrier for electrons between insulators was no better than predicting none.", "caveats": ["By our own rule, a cell is partly crystallised if its cations' strongest Bragg peak is over half a perfect crystal's. Glassy ones have 0.15 to 0.4 of it, and some lie between.", "The hybrid's gaps of these glasses can miss those of real films by about 2 eV either way. Silica's is 9.9 eV against a measured 8.9 (Afanas'ev and Stesmans, 2000), and MgO's barriers on GaN are 2.3 eV for holes and 0.1 for electrons, against a measured 1.2 and 2.8 (Supardan and colleagues, 2019)."], "quench_ps": 14.4, "partly_crystallised": false, "gap_ev": {"r2scan": 2.688, "hse06": 3.546, "dielectric_dependent_pbe0": 3.892, "dielectric_dependent_pbe0_with_vibrations": 3.716}, "cations": {"Hf": {"anions_around": 6.059, "median_bond_angstrom": 2.107}, "Nb": {"anions_around": 5.412, "median_bond_angstrom": 2.002}}, "largest_force_left_ev_angstrom": 0.043, "structure_from_learned_potential": {"lattice_angstrom": [[11.411, 0.0, 0.0], [0.0, 11.411, 0.0], [0.0, 0.0, 11.411]], "sites_fractional": [["Hf", 0.7666, 0.0639, 0.7018], ["O", 0.9216, 0.496, 0.1825], ["Nb", 0.3821, 0.0916, 0.8506], ["Nb", 0.575, 0.7191, 0.3978], ["Nb", 0.6518, 0.9434, 0.9342], ["Nb", 0.3295, 0.0283, 0.3561], ["O", 0.8143, 0.8541, 0.9148], ["N", 0.2939, 0.1869, 0.9537], ["N", 0.0411, 0.0992, 0.3613], ["N", 0.9715, 0.6045, 0.8056], ["O", 0.1202, 0.3217, 0.6413], ["O", 0.7497, 0.3309, 0.3742], ["Nb", 0.2583, 0.7523, 0.274], ["O", 0.9365, 0.1698, 0.9816], ["Hf", 0.7941, 0.2608, 0.9339], ["O", 0.8584, 0.746, 0.6646], ["N", 0.1478, 0.425, 0.9246], ["Nb", 0.819, 0.692, 0.8433], ["O", 0.6489, 0.124, 0.5544], ["Nb", 0.0505, 0.9734, 0.2437], ["Hf", 0.6588, 0.66, 0.096], ["Hf", 0.5232, 0.0815, 0.1582], ["O", 0.6369, 0.9409, 0.7594], ["O", 0.7972, 0.6111, 0.9821], ["O", 0.7392, 0.2542, 0.7412], ["O", 0.7425, 0.0579, 0.3261], ["O", 0.1288, 0.8911, 0.0863], ["O", 0.1097, 0.0666, 0.5969], ["O", 0.6624, 0.4926, 0.1779], ["O", 0.5229, 0.0501, 0.9656], ["O", 0.1215, 0.1194, 0.1578], ["Hf", 0.5599, 0.3923, 0.0712], ["O", 0.3515, 0.3515, 0.5578], ["O", 0.9402, 0.268, 0.2149], ["Nb", 0.4398, 0.4867, 0.5734], ["Hf", 0.1928, 0.7561, 0.9734], ["O", 0.126, 0.6648, 0.2922], ["O", 0.9258, 0.004, 0.7532], ["O", 0.88, 0.4038, 0.5762], ["Hf", 0.22, 0.0337, 0.0376], ["Hf", 0.9695, 0.0185, 0.5046], ["O", 0.3391, 0.6092, 0.5893], ["Hf", 0.8, 0.3785, 0.2189], ["O", 0.7035, 0.6809, 0.5155], ["N", 0.6709, 0.6615, 0.7785], ["Hf", 0.6511, 0.7911, 0.6533], ["O", 0.4841, 0.4877, 0.7479], ["O", 0.5609, 0.714, 0.2329], ["O", 0.8707, 0.1505, 0.5678], ["N", 0.7122, 0.8366, 0.3641], ["Nb", 0.0364, 0.4285, 0.5524], ["Nb", 0.9255, 0.0153, 0.9331], ["O", 0.667, 0.9671, 0.1139], ["N", 0.9347, 0.8925, 0.3379], ["N", 0.7604, 0.0741, 0.8953], ["O", 0.3349, 0.9587, 0.4984], ["O", 0.8903, 0.3981, 0.9396], ["Nb", 0.6405, 0.9983, 0.4344], ["O", 0.6337, 0.3629, 0.9121], ["O", 0.3551, 0.0333, 0.162], ["O", 0.5856, 0.7847, 0.9677], ["Nb", 0.0095, 0.5168, 0.9436], ["Hf", 0.2358, 0.2047, 0.5794], ["N", 0.8118, 0.7477, 0.1646], ["N", 0.3009, 0.1009, 0.7058], ["O", 0.5052, 0.2479, 0.157], ["O", 0.3231, 0.6764, 0.8899], ["O", 0.091, 0.0428, 0.899], ["O", 0.3891, 0.4155, 0.0287], ["Nb", 0.7934, 0.8995, 0.2189], ["O", 0.7227, 0.2814, 0.0943], ["Hf", 0.0428, 0.7258, 0.6795], ["Hf", 0.4905, 0.6546, 0.8568], ["O", 0.0892, 0.816, 0.8311], ["Hf", 0.3642, 0.7916, 0.5727], ["N", 0.2994, 0.9494, 0.8913], ["Hf", 0.9694, 0.6543, 0.2012], ["O", 0.1895, 0.3352, 0.178], ["N", 0.5012, 0.0357, 0.3368], ["O", 0.92, 0.9778, 0.1151], ["Nb", 0.0813, 0.2469, 0.2766], ["O", 0.2077, 0.8239, 0.6484], ["O", 0.6056, 0.3766, 0.5913], ["Nb", 0.5826, 0.3411, 0.7551], ["O", 0.0813, 0.5824, 0.58], ["O", 0.5208, 0.5569, 0.4482], ["O", 0.3755, 0.7345, 0.3929], ["N", 0.5391, 0.8455, 0.5079], ["O", 0.0005, 0.8419, 0.5418], ["O", 0.5483, 0.5626, 0.9965], ["N", 0.2048, 0.9108, 0.3051], ["Hf", 0.7521, 0.2836, 0.5352], ["O", 0.7714, 0.9329, 0.5654], ["O", 0.2652, 0.1735, 0.4032], ["Hf", 0.1659, 0.9717, 0.7499], ["O", 0.4754, 0.7659, 0.7096], ["O", 0.0755, 0.3649, 0.4049], ["N", 0.0637, 0.6481, 0.0432], ["Nb", 0.2472, 0.3414, 0.0209], ["O", 0.9064, 0.6508, 0.3832], ["O", 0.3051, 0.7394, 0.1231], ["Nb", 0.8514, 0.7719, 0.468], ["O", 0.4945, 0.2152, 0.7703]]}, "structure_after_r2scan": {"lattice_angstrom": [[11.556, 0.161, 0.045], [0.161, 11.248, -0.082], [0.045, -0.082, 11.328]], "sites_fractional": [["Hf", 0.7597, 0.0638, 0.6966], ["O", 0.9254, 0.5025, 0.1489], ["Nb", 0.383, 0.1115, 0.8468], ["Nb", 0.5746, 0.7151, 0.3921], ["Nb", 0.6507, 0.9478, 0.929], ["Nb", 0.3268, 0.0198, 0.3532], ["O", 0.8121, 0.8507, 0.9048], ["N", 0.2967, 0.2066, 0.9618], ["N", 0.0325, 0.078, 0.3613], ["N", 0.974, 0.6074, 0.8107], ["O", 0.1283, 0.3371, 0.6776], ["O", 0.7484, 0.3486, 0.3757], ["Nb", 0.2579, 0.7336, 0.2748], ["O", 0.931, 0.1619, 0.9863], ["Hf", 0.7965, 0.2623, 0.9337], ["O", 0.8594, 0.7366, 0.6566], ["N", 0.1472, 0.4463, 0.9593], ["Nb", 0.8137, 0.6859, 0.8354], ["O", 0.6502, 0.1285, 0.5458], ["Nb", 0.054, 0.9587, 0.2349], ["Hf", 0.6503, 0.6661, 0.0864], ["Hf", 0.5218, 0.0748, 0.1586], ["O", 0.6292, 0.9463, 0.7557], ["O", 0.7892, 0.6028, 0.9723], ["O", 0.7413, 0.2585, 0.7394], ["O", 0.7361, 0.0531, 0.3154], ["O", 0.1456, 0.8982, 0.0777], ["O", 0.1139, 0.0799, 0.6025], ["O", 0.6611, 0.5039, 0.1814], ["O", 0.523, 0.0556, 0.9632], ["O", 0.1131, 0.1186, 0.1608], ["Hf", 0.561, 0.3969, 0.0824], ["O", 0.3553, 0.3511, 0.5475], ["O", 0.9517, 0.2924, 0.2573], ["Nb", 0.4459, 0.4824, 0.5682], ["Hf", 0.1873, 0.7518, 0.9746], ["O", 0.1266, 0.6486, 0.2947], ["O", 0.9215, 0.0018, 0.7376], ["O", 0.8826, 0.4034, 0.5862], ["Hf", 0.2207, 0.0486, 0.034], ["Hf", 0.9797, 0.0203, 0.5232], ["O", 0.3433, 0.6062, 0.5913], ["Hf", 0.8068, 0.3955, 0.221], ["O", 0.7016, 0.6769, 0.5116], ["N", 0.6674, 0.6576, 0.7673], ["Hf", 0.6433, 0.7922, 0.6486], ["O", 0.4815, 0.4844, 0.7485], ["O", 0.557, 0.7276, 0.2273], ["O", 0.8654, 0.1488, 0.5624], ["N", 0.7181, 0.8327, 0.3615], ["Nb", 0.0385, 0.4296, 0.5792], ["Nb", 0.927, 0.0094, 0.9248], ["O", 0.667, 0.9637, 0.1071], ["N", 0.9459, 0.8521, 0.3053], ["N", 0.7611, 0.074, 0.8896], ["O", 0.3308, 0.9579, 0.5004], ["O", 0.8984, 0.3912, 0.9158], ["Nb", 0.6399, 0.9971, 0.4301], ["O", 0.6239, 0.3481, 0.9203], ["O", 0.3521, 0.0378, 0.1593], ["O", 0.5805, 0.7877, 0.9595], ["Nb", 0.9985, 0.5219, 0.9606], ["Hf", 0.2301, 0.2233, 0.5774], ["N", 0.8005, 0.7398, 0.1562], ["N", 0.2999, 0.1232, 0.7055], ["O", 0.5213, 0.2433, 0.1591], ["O", 0.3211, 0.6789, 0.8821], ["O", 0.0903, 0.0494, 0.8922], ["O", 0.3883, 0.4312, 0.0742], ["Nb", 0.7971, 0.8925, 0.212], ["O", 0.7401, 0.295, 0.0997], ["Hf", 0.04, 0.7312, 0.6827], ["Hf", 0.4868, 0.6551, 0.8507], ["O", 0.0902, 0.8249, 0.8331], ["Hf", 0.3615, 0.7888, 0.5703], ["N", 0.3078, 0.9673, 0.8847], ["Hf", 0.9683, 0.6631, 0.2073], ["O", 0.1913, 0.3287, 0.2003], ["N", 0.4963, 0.0279, 0.3368], ["O", 0.925, 0.963, 0.0998], ["Nb", 0.0904, 0.2343, 0.2972], ["O", 0.2048, 0.8269, 0.6458], ["O", 0.6075, 0.3812, 0.5923], ["Nb", 0.5856, 0.3393, 0.7574], ["O", 0.0831, 0.5862, 0.5818], ["O", 0.523, 0.5519, 0.441], ["O", 0.3763, 0.725, 0.3918], ["N", 0.535, 0.8417, 0.5004], ["O", 0.9934, 0.8395, 0.5336], ["O", 0.5464, 0.5597, 0.9892], ["N", 0.2081, 0.8978, 0.3], ["Hf", 0.7549, 0.2917, 0.5327], ["O", 0.7575, 0.9248, 0.5655], ["O", 0.2557, 0.1682, 0.3974], ["Hf", 0.1801, 0.9802, 0.7509], ["O", 0.4716, 0.7718, 0.707], ["O", 0.0971, 0.3341, 0.4501], ["N", 0.0486, 0.6699, 0.047], ["Nb", 0.252, 0.3558, 0.047], ["O", 0.8969, 0.6272, 0.384], ["O", 0.2986, 0.7176, 0.1209], ["Nb", 0.8485, 0.7605, 0.4645], ["O", 0.5078, 0.2062, 0.7574]]}, "run_times": ["r²SCAN and HSE06 on the channel's crystal in our DFT code (4 atoms): 11 s on 16 vCPUs (Intel Xeon).", "melt, quench and vibrations of the glass with PET-MAD, 6 runs (103 atoms): 875 to 1,107 s each on 4 vCPUs (Intel Xeon).", "r²SCAN relaxation of the glass in our DFT code, 6 runs (103 atoms): 410 to 1,751 s each on 16 vCPUs (AMD EPYC, Intel Xeon).", "levels of the glass in our DFT code, once with HSE06 and twice with dielectric-dependent PBE0, 6 runs (103 atoms): 524 to 1,019 s each on 16 vCPUs (Intel Xeon).", "melt and quench of the insulator on the channel with PET-MAD, 10 runs (286 atoms): 669 to 1,629 s each on 16 vCPUs (AMD EPYC, Intel Xeon).", "r²SCAN relaxation of the stack in our DFT code, 10 runs (376 atoms): 386 to 1,459 s each on 16 vCPUs (AMD EPYC, Intel Xeon)."]}